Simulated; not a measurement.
{"formula": "Y2CuO4", "space_group": "I4/mmm", "property": "altermagnetism and spin splitting", "method": {"name": "r²SCAN+U (U = 3 eV on Cu)", "program": "dft", "known_error": "Its classing of a given order agreed with a second analysis for all 137 antiferromagnets in our tests, so it is as sure as the calculated order and structure."}, "notes": ["In the calculated order, spins are opposed in all of the Cu–Cu pairs at 3.85 Å and in none at 5.45 Å. The real crystal's pattern can be another.", "The remaining notes are on the crystal's structure and ground state.", "In our tests on ten oxides and oxychlorides of divalent Cu, the gap in r²SCAN with a U missed measured ones by 0.4 eV on average, and was from 1.0 too narrow to 0.4 too wide.", "r²SCAN+U can choose the wrong magnetic order, or give one to a crystal that really has none."], "caution": "The crystal's structure or ground state is in some doubt; see the notes after the results.", "values": {"is_altermagnet": false, "largest_spin_moment_within_a_sphere_μB": 0.57}, "structure": {"cell": {"a": 3.854, "c": 11.607}, "sites": [["Y", "4e", 0, 0, 0.3488], ["Cu", "2a", 0, 0, 0], ["O", "4c", 0, 0.5, 0], ["O", "4d", 0, 0.5, 0.25]], "relaxed_in": "r²SCAN+U (U = 3 eV on Cu)", "starting_structure": "a calculated one from the Open Quantum Materials Database"}, "ground_state": {"method": "r²SCAN+U", "program": "dft", "energy_above_hull_meV_per_atom": 37, "magnetic_order": "antiferromagnetic"}, "notes_on_the_results": {"notes": ["It isn't an altermagnet, since a translation takes one spin's atoms to the other's, which makes the two spins' bands the same at every k-point. None of the orders that were searched is one.", "The remaining notes are on the crystal's structure and ground state.", "Another structure of this formula, one from the Materials Project in space group Cmce, lies 14 meV per atom below the crystal."]}}